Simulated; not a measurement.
{"formula": "Ba2Ag4Sn5", "space_group": "Immm", "property": "electric field gradients and quadrupole couplings", "method": {"name": "r²SCAN", "program": "dft", "known_error": "In our tests on 74 crystals, 83 quadrupole couplings of various elements lay typically 10% from the measured ones, and within 25% four times in five, though small ones can be far off."}, "notes": ["The gradients are for atoms at rest. Vzz is the tensor's principal value of largest size. A coupling is the size of eQVzz/h, for the isotope's tabulated quadrupole moment Q (Stone, IAEA, INDC(NDS)-0833, 2021). A site's number counts its element's sites in the structure's order.", "Spin–orbit coupling is left out, which can move the gradients at and beside Sn. In our tests it moved some heavy elements' by next to nothing, and Bi's in Bi₂Se₃ by over half."], "caution": "Some of these results are doubtful; see the notes after them.", "values": {"sites": {"Ba": {"Vzz_1e21_V_per_m2": 3.87, "asymmetry": 0.12, "Vzz_axis": "along b", "isotope": "137Ba", "quadrupole_coupling_size_MHz": 22.1, "highest_NQR_line_MHz": 11.1}, "Ag": {"Vzz_1e21_V_per_m2": -5.27, "asymmetry": 0.14}, "Sn1": {"Vzz_1e21_V_per_m2": 10.9, "asymmetry": 0.79}, "Sn2": {"Vzz_1e21_V_per_m2": 13.0, "asymmetry": 0.57}}}, "structure": {"cell": {"a": 6.388, "b": 9.318, "c": 10.004}, "sites": [["Ba", "4g", 0, 0.2328, 0], ["Ag", "8l", 0, 0.2427, 0.3504], ["Sn", "2b", 0, 0.5, 0.5], ["Sn", "8m", 0.2484, 0, 0.2781]], "relaxed_in": "r²SCAN", "starting_structure": "a calculated one from the Alexandria database"}, "ground_state": {"method": "r²SCAN", "program": "dft", "energy_above_hull_meV_per_atom": 117, "magnetic_order": "none"}, "notes_on_the_results": {"notes": ["At Ag, Sn1 and Sn2, a coarser mesh of k-points may change the gradient by up to a quarter, or by 0.04 × 10²¹ V/m² where it is small."]}, "run_times": {"this_property": ["r²SCAN single point with electric field gradients, 2 runs (11 atoms): 7 s (320 k-points) and 13 s (640 k-points) on 16 vCPUs (AMD EPYC)."]}}